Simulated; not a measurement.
{"formula": "Sc3NiPd2", "space_group": "P-3m1", "property": "plasma frequency and Fermi velocity", "method": {"name": "r²SCAN", "program": "The DFT code and BoltzTraP2 26.3.1", "known_error": "In our tests on 28 metals, its plasma frequencies missed the measured ones by 13% in the median and were mostly too high, most of all in the magnets Fe and FeSn, at 1.7 and 2.6 times the measured."}, "notes": ["BoltzTraP2 interpolated the bands from 15343 irreducible k-points. The sums over the Fermi surface are at 300 K, without spin–orbit coupling. The plasma frequency is Drude's, unscreened. All electrons are taken to have one mean free path λ, which isn't calculated. Correlations that make electrons heavier are left out."], "caution": "The crystal's structure or ground state is in some doubt; see the notes after the results.", "values": {"plasma_frequency_eV": 6.22, "rms_fermi_velocity_1e5_m_per_s": 6.4, "resistivity_times_mean_free_path_1e-16_ohm_m2": 8.38, "lowest_plasma_frequency_eV": 6.14, "highest_plasma_frequency_eV": 6.26, "resistivity_times_mean_free_path_along_best_axis_1e-16_ohm_m2": 8.25, "resistivity_times_mean_free_path_along_worst_axis_1e-16_ohm_m2": 8.64}, "structure": {"cell": {"a": 4.597, "c": 11.258}, "sites": [["Sc", "2c", 0, 0, 0.2444], ["Sc", "2d", "1/3", "2/3", 0.0823], ["Sc", "2d", "1/3", "2/3", 0.5886], ["Ni", "2d", "1/3", "2/3", 0.8336], ["Pd", "1a", 0, 0, 0], ["Pd", "1b", 0, 0, 0.5], ["Pd", "2d", "1/3", "2/3", 0.3313]], "relaxed_in": "r²SCAN", "starting_structure": "a calculated one from the Alexandria database"}, "ground_state": {"method": "r²SCAN", "program": "dft", "energy_above_hull_meV_per_atom": 14, "magnetic_order": "none"}, "notes_on_the_results": {"notes": ["The plasma frequency is 6.26 eV in the ab plane and 6.14 along c, with a root mean square of 6.22. On their own k-mesh, these sums have 0.62 states per eV and atom at the Fermi level.", "The resistivity times λ is 8.25 × 10⁻¹⁶ Ω m² in the ab plane and 8.64 along c, with a harmonic mean of 8.38.", "The remaining notes are on the crystal's structure and ground state.", "Another structure of this formula, one from Alexandria in space group P4/mmm, lies 9 meV per atom below the crystal."]}, "run_times": {"this_property": ["r²SCAN single point with band energies (12 atoms, 243 k-points, bands at 50 k-points): 48 s on 4 vCPUs (Intel Xeon).", "r²SCAN single point with band energies, 34 runs (12 atoms, 243 k-points): from 12 s (bands at 303 k-points) to 1.7 min (bands at 906 k-points) on 16 vCPUs, summing to 24 min.", "BoltzTraP2, band interpolation and Boltzmann transport, 5 runs (12 atoms, 7 bands): from 4 s (50 irreducible k-points) to 30 s (2,114 irreducible k-points) on 4 vCPUs (AMD EPYC), summing to 55 s.", "BoltzTraP2, band interpolation and Boltzmann transport, 2 runs (12 atoms, 7 bands): 2.9 min (5,439 irreducible k-points) and 17 min (15,343 irreducible k-points) on 32 vCPUs (AMD EPYC).", "Together these used 17 vCPU-hours."]}}